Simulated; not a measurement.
{"formula": "Fe3(PO4)2·4H2O", "space_group": "P2_1/c", "property": "electric field gradients and quadrupole couplings", "method": {"name": "r²SCAN+U (U = 2.5 eV on Fe)", "program": "dft", "known_error": "In our tests on 74 crystals, none a known magnet or with a U, 83 quadrupole couplings lay typically 10% from the measured ones, but small ones can be far off, and in four salts with nearly degenerate d orbitals Fe's Mössbauer splittings were mostly 1.6 to 3 times too large."}, "notes": ["The gradients are for atoms at rest. Vzz is the tensor's principal value of largest size. A coupling is the size of eQVzz/h, for the isotope's tabulated quadrupole moment Q (Stone, IAEA, INDC(NDS)-0833, 2021). A site's number counts its element's sites in the structure's order.", "The gradients are those of the magnetic state, whose order, uneven filling of the orbitals or slight distortion can give a site a gradient or an asymmetry that the structure's symmetry forbids. Where it makes a site's atoms differ, the largest is given. An NQR line leaves out the hyperfine field of that order, which would split it.", "Our tests had no ²H. Where water or a CH₃, NH₃ or NH₄ group turns, a measured coupling is an average, and can be far smaller.", "The remaining notes are on the crystal's structure and ground state.", "In our tests on oxides, the gap in r²SCAN with a U missed measured ones by 0.5 eV on average, and was about as often too wide as too narrow.", "r²SCAN+U can choose the wrong magnetic order, or give one to a crystal that really has none."], "caution": "Some of these results are doubtful; see the notes after them.", "structure": {"cell": {"a": 9.263, "b": 4.682, "c": 10.545, "beta": 100.67}, "sites": [["Fe", "2a", 0, 0, 0], ["Fe", "4e", 0.3302, 0.0743, 0.1719], ["H", "4e", 0.0581, 0.0677, 0.6458], ["H", "4e", 0.0906, 0.2119, 0.2626], ["H", "4e", 0.3872, 0.5627, 0.3291], ["H", "4e", 0.4444, 0.2105, 0.908], ["P", "4e", 0.2377, 0.5339, 0.9512], ["O", "4e", 0.0979, 0.1504, 0.4073], ["O", "4e", 0.1006, 0.2433, 0.17], ["O", "4e", 0.1993, 0.71, 0.5313], ["O", "4e", 0.2901, 0.6438, 0.8291], ["O", "4e", 0.3589, 0.1462, 0.533], ["O", "4e", 0.4525, 0.1071, 0.8279]], "relaxed_in": "r²SCAN+U (U = 2.5 eV on Fe)", "starting_structure": "a measured one from the Crystallography Open Database"}, "values": {"sites": {"Fe1": {"Vzz_1e21_V_per_m2": 16.5, "asymmetry": 0.15}, "Fe2": {"Vzz_1e21_V_per_m2": 13.6, "asymmetry": 0.22}, "H1": {"Vzz_1e21_V_per_m2": 3.34, "asymmetry": 0.13, "isotope": "2H", "quadrupole_coupling_size_MHz": 0.231, "highest_NQR_line_MHz": 0.18}, "H2": {"Vzz_1e21_V_per_m2": 2.35, "asymmetry": 0.16, "isotope": "2H", "quadrupole_coupling_size_MHz": 0.163, "highest_NQR_line_MHz": 0.128}, "H3": {"Vzz_1e21_V_per_m2": 2.66, "asymmetry": 0.14, "isotope": "2H", "quadrupole_coupling_size_MHz": 0.184, "highest_NQR_line_MHz": 0.144}, "H4": {"Vzz_1e21_V_per_m2": 3.15, "asymmetry": 0.05, "isotope": "2H", "quadrupole_coupling_size_MHz": 0.218, "highest_NQR_line_MHz": 0.166}, "P": {"Vzz_1e21_V_per_m2": -0.68, "asymmetry": 0.63}, "O1": {"Vzz_1e21_V_per_m2": 9.02, "asymmetry": 0.22, "Vzz_axis": "towards a neighbouring P", "isotope": "17O", "quadrupole_coupling_size_MHz": 5.58, "highest_NQR_line_MHz": 1.66}, "O2": {"Vzz_1e21_V_per_m2": -10.5, "asymmetry": 0.81, "Vzz_axis": "at 89° to the line to its nearest atom, an H", "isotope": "17O", "quadrupole_coupling_size_MHz": 6.48, "highest_NQR_line_MHz": 1.77}, "O3": {"Vzz_1e21_V_per_m2": 8.88, "asymmetry": 0.52, "Vzz_axis": "towards a neighbouring P", "isotope": "17O", "quadrupole_coupling_size_MHz": 5.5, "highest_NQR_line_MHz": 1.57}, "O4": {"Vzz_1e21_V_per_m2": 9.25, "asymmetry": 0.42, "Vzz_axis": "towards a neighbouring P", "isotope": "17O", "quadrupole_coupling_size_MHz": 5.73, "highest_NQR_line_MHz": 1.66}, "O5": {"Vzz_1e21_V_per_m2": 8.61, "asymmetry": 0.36, "Vzz_axis": "towards a neighbouring P", "isotope": "17O", "quadrupole_coupling_size_MHz": 5.33, "highest_NQR_line_MHz": 1.56}, "O6": {"Vzz_1e21_V_per_m2": -9.7, "asymmetry": 0.95, "Vzz_axis": "at 89° to the line to its nearest atom, an H", "isotope": "17O", "quadrupole_coupling_size_MHz": 6.0, "highest_NQR_line_MHz": 1.6}}}, "ground_state": {"method": "r²SCAN+U", "program": "dft", "energy_above_hull_meV_per_atom": 0, "magnetic_order": "antiferromagnetic"}, "notes_on_the_results": {"notes": ["By Löwdin's projections, O2's p orbital along the axis of Vzz holds 1.91 electrons, and the two across it 1.60 each on average; O4's p orbital along the axis of Vzz holds 1.57 electrons, and the two across it 1.80 each on average; O6's p orbital along the axis of Vzz holds 1.89 electrons, and the two across it 1.60 each on average. These counts move charge from anions to cations, so they compare only between sites with like neighbours, and to about 0.03 electron. In our tests such counts followed large changes of a gradient, but not always those of about 10%.", "Where the asymmetry is near 1, Vzz's sign and axis say little.", "The remaining notes are on the crystal's structure and ground state.", "The electrons with a U may settle in several states, and this is the lowest that a search found in this cell."]}, "run_times": {"this_property": ["r²SCAN+U single point with electric field gradients (50 atoms, 90 k-points, spin-polarised): 1.7 min on 16 vCPUs (AMD EPYC).", "r²SCAN+U single point (50 atoms, 90 k-points, spin-polarised): 2.7 min on 16 vCPUs (AMD EPYC).", "Together these used 70 vCPU-minutes."]}}